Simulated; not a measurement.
{"property": "binding of a point defect to a dislocation", "host": "Si", "host_structure": "diamond-cubic", "dislocation": "30° Shockley partial", "burgers_vector": "1/6⟨112⟩, 2.22 Å long", "line": "⟨110⟩", "glide_plane": "{111}", "form": "glide set, with its core atoms paired along the line", "defect": "interstitial Hf", "series": ["Interstitials at the 30° Shockley partial in Si, by defect", "Interstitial Hf at the dislocations of Si, by dislocation", "Interstitial Hf at the 30° Shockley partial in diamond-cubic elements, by host"], "definition": "The defect's energy in the perfect crystal less that at its best place found at the core, each over the same cell without it, so that a positive value means attraction. The defect is defined by the atoms added and removed, and may take any shape. The main value has the Fermi level at the middle of each method's own gap, and on each side the charge that HSE06 makes stable there, among those found. The cores' own bands keep their filling.", "cell": "A periodic cell of 576 atoms, 15.4 Å long along the line, has two straight dislocations of opposite sign, joined by a ribbon of intrinsic stacking fault. Each lies 18 Å from the nearest other, and the cell was strained to cancel its mean stress, except along the line. One dislocation takes the defect.", "method": "Plane-wave PAW DFT in our DFT code, at 0 K, with no vibrations or spin–orbit coupling. Every run has a cutoff of 330 eV (the middle of its fade, and below the program's default for many elements) and Gaussian smearing of 0.01 eV. r²SCAN relaxed the structures, at its own lattice. The values in HSE06 and a dielectric-dependent r²SCAN hybrid (8.5% exact exchange, which is 1/ε∞ in r²SCAN) are single points on those. Each supercell's energy follows our DFT code's search for lower electronic states, magnetic ones included. The reference is a perfect supercell of 576 atoms with the same length along the line. Forces are under 0.02 eV/Å, at the k-point (¼, ¼, ¼). Charged cells have Kumagai and Oba's correction, with r²SCAN's static permittivity (a mean of 11.7), and the two cells are aligned by the potential at the atoms farthest from the cores. A charge counts only where our own test finds its carriers bound to the defect, and not spread through the cell or along a core. A carrier that only a hybrid's own relaxation would trap is missed.", "search": "At the core the learned potential PET-MAD made 96 relaxations, from unlike hollows and other places and from random leaps. At each charge of the main search another learned potential relaxed 76 starts. In 232 more in all, the interstitial had changed places with a near atom. DFT relaxed 20 structures: the lowest of those, and at other charges its own lowest. The perfect crystal was searched likewise, with 6 in DFT.", "known_errors": "This kind of calculation missed its small check against measurements. In Si, r²SCAN binds neutral O 44% and neutral B 90% more strongly than measured, and neutral Au 53% more weakly, though measurements average over sites. A weaker check of sites, mostly against images of nitride alloys, passed with 9 of 10: in eight cases in GaN, AlN and diamond (four from one experiment) r²SCAN puts the solute on the observed side of the core, as its size alone would, and in GaN it picks the dislocation that gathers more Al, but not the one that gathers more Mg. Binding energies in other hosts, and the charge levels, are unchecked. In 15 repeats, a cell with 1.8 times the atoms changed r²SCAN's binding by 0.025 eV (3%) on average, and by up to 0.08 eV (20%) for a charged dopant in GaAs. In 5, a longer line changed it by 0.016 eV (1%) on average. In 29 random cases, two searches from different seeds, one twice as wide and neither with exchanges of atoms, gave main values within 0.05 eV in 25. For a vacancy and an interstitial in SiC they differed by 0.6 and 0.7 eV (19 and 66%). In 6 cases the energy at some charge differed by over 0.1 eV, so the other charges and the levels are less sure. On 67 bindings in 14 semiconductors, r²SCAN in VASP differed by 0.024 eV (2%) on average, and at most by 0.18 eV (43%), for Cu in InP. That leaves out five in which VASP ended in another spin state, and those in which it gave no value. In 58 tests of r²SCAN, PBEsol and RPBE on small cells, these settings gave forces within 0.5% of those at 600 eV with the default cores.", "charge": {"at_the_core": 1, "in_the_perfect_crystal": 1}, "binding_energy_eV": {"r²SCAN": 0.61, "HSE06": 0.59, "dielectric-dependent r²SCAN hybrid": 0.59}, "agreement": "All find attraction. They span 0.02 eV, or 3% of their mean size.", "by_charge": {"+3": {"r²SCAN at the core": "not calculated", "r²SCAN in the perfect crystal": "10 Si at 2.51–2.85 Å, 1.0 μB, and metastable, as freeing carriers to a band gains 0.13 eV"}, "+2": {"r²SCAN at the core": "9 Si at 2.56–3.02 Å, 0.0 μB", "r²SCAN in the perfect crystal": "10 Si at 2.47–2.87 Å, 0.0 μB", "binding_eV": {"r²SCAN": 0.75, "HSE06": 0.73}}, "+1": {"r²SCAN at the core": "9 Si at 2.55–2.99 Å, 1.0 μB", "r²SCAN in the perfect crystal": "10 Si at 2.51–2.80 Å, 3.0 μB", "binding_eV": {"r²SCAN": 0.61, "HSE06": 0.59}}, "0": {"r²SCAN at the core": "9 Si at 2.53–2.99 Å, 0.0 μB", "r²SCAN in the perfect crystal": "10 Si at 2.48–2.87 Å, 0.0 μB", "binding_eV": {"r²SCAN": 0.8, "HSE06": 0.85}}, "−1": {"r²SCAN at the core": "9 Si at 2.53–2.99 Å, 1.0 μB, but not stable while the clean core is neutral, so the core itself may hold these carriers", "r²SCAN in the perfect crystal": "10 Si at 2.48–2.82 Å, 1.0 μB"}, "−2": {"r²SCAN at the core": "leaves electrons in a band", "r²SCAN in the perfect crystal": "10 Si at 2.49–2.80 Å, 0.0 μB, and metastable, as freeing carriers to a band gains 0.16 eV"}}, "charge_levels": {"about": "Transitions between the charges that count, in eV above the perfect crystal's valence edge, so with no shallow, hydrogen-like ones. HSE06 has only the charges that r²SCAN makes stable in or near its gap, at the core or in the crystal. The core's are given only within the window in which the clean core stays neutral, as judged by the clean array's bands and by opening a bond to trap two carriers.", "r²SCAN": {"crystal's_gap": 0.77, "in_the_perfect_crystal": {"+1/0": 0.63, "0/−1": 0.72}, "window": [0.14, 0.73], "at_the_core": {"+1/0": 0.44}, "binding_eV_with_the_Fermi_level_at_the_window's_ends": [0.61, 0.8]}, "HSE06": {"crystal's_gap": 1.15, "in_the_perfect_crystal": {"+3/+2": 0.07, "+2/+1": 0.25, "+1/0": 0.95, "0/−1": 1.1}, "window": [0.16, 1.11], "at_the_core": {"+2/+1": 0.39, "+1/0": 0.7}, "binding_eV_with_the_Fermi_level_at_the_window's_ends": [0.73, 0.83]}}, "by_place": {"about": "r²SCAN's binding at each unlike place that it relaxed, with the charge +1 there and in the perfect crystal.", "columns": ["x from the core's middle (Å)", "y", "the clean site's volume (% over the crystal's)", "nearest atoms", "binding (eV)"], "rows": [[-0.5, -0.8, 4.4, "9 Si at 2.55–2.99 Å, with 1 μB, for 3 in the crystal", 0.61], [0.5, -1.5, 3.8, "8 Si at 2.47–2.92 Å, with 1 μB, for 3 in the crystal", 0.52], [-0.7, 1.3, 1.7, "9 Si at 2.56–3.07 Å, with 1 μB, for 3 in the crystal", 0.46], [-0.8, 1.3, 0.4, "9 Si at 2.52–2.99 Å, with 1 μB, for 3 in the crystal", 0.43], [4.0, -1.2, 3.0, "11 Si at 2.60–3.17 Å, with 1 μB, for 3 in the crystal", 0.32]]}, "structures_in_r²SCAN": {"about": "Of the main states. Atoms are given in Å from the guest, with z along the line, and at the core y normal to {111}. The crystal's nearest neighbours are 2.36 Å apart. An interstitial's clean site is the six nearest atoms of the clean cell. A Löwdin charge depends on its basis, and suits only a comparison of the two places.", "clean_core": {"period_ang": 7.7, "in_7.70_ang_of_line": {"rings_of_3_4_5_or_7_atoms": {"5": 3}, "atoms_without_their_four_usual_neighbours": {}}, "shortest_and_longest_bonds_ang": {"Si–Si": [2.31, 2.46]}, "least_and_greatest_bond_angle_deg": [90, 126]}, "at_the_core": {"ang_from_the_core's_middle": 0.9, "side": "away from the extra half-plane (stretched)", "clean_site's_Voronoi_volume_percent_over_the_crystal's": 4.4, "electron's_potential_energy_at_the_clean_site_over_the_far_atoms'_eV": -0.09, "nearest_atoms": "9 Si at 2.55–2.99 Å", "host_atoms_that_moved_over_0.3_bonds": 0, "Lowdin_charge_e": 0.33, "moment_added_to_the_cell_muB": 1.0, "guest's_Hirshfeld_moment_muB": 0.31, "charge_correction_eV": 0.07, "atoms": ["Hf 0.00 0.00 0.00", "Si -1.75 0.64 1.74", "Si -0.02 -2.56 0.21", "Si 0.47 1.57 2.10", "Si 2.47 0.65 0.80", "Si -1.37 0.62 -2.29", "Si -1.28 -1.74 -1.91", "Si 2.30 -1.73 0.51", "Si -1.22 -1.71 2.07", "Si -2.60 1.45 -0.33", "Si 0.63 1.58 -3.26", "Si 2.69 0.57 -3.00", "Si 0.55 3.82 1.39", "Si 3.73 1.39 -1.04"]}, "in_the_perfect_crystal": {"nearest_atoms": "10 Si at 2.51–2.80 Å", "host_atoms_that_moved_over_0.3_bonds": 0, "Lowdin_charge_e": 0.06, "moment_added_to_the_cell_muB": 3.0, "guest's_Hirshfeld_moment_muB": 0.8, "charge_correction_eV": 0.07, "atoms": ["Hf 0.00 0.00 0.00", "Si 1.19 -0.84 -2.05", "Si 1.19 -0.84 2.05", "Si -2.37 -0.84 0.00", "Si 0.00 2.51 0.00", "Si -2.29 1.62 0.00", "Si 1.15 1.62 -1.98", "Si 1.15 1.62 1.98", "Si -1.14 -1.62 -1.98", "Si -1.14 -1.62 1.98", "Si 2.29 -1.62 0.00"]}}, "run_times": ["r²SCAN relaxation of the host alone in the dipole's cell, with a search for lower electronic states, in our DFT code (576 atoms): 293 s on 32 vCPUs (AMD EPYC).", "a search of a defect's sites and shapes, with the learned potential PET-MAD, 2 runs (576 atoms): 298 to 489 s each on 16 vCPUs (AMD EPYC).", "r²SCAN relaxation of the defect in the dipole's cell, with a search for lower electronic states, in our DFT code, 20 runs (577 atoms): 43 to 71 s each on one H100.", "relaxations with a learned potential, and not DFT, 21 runs (577 atoms): 6 to 22 s each on one shared H100.", "HSE06 single point of the defect in the dipole's cell, with a search for lower electronic states, in our DFT code, 7 runs (577 atoms): 56 to 83 s each on one H100.", "HSE06 single point of the host alone in the dipole's cell, with a search for lower electronic states, in our DFT code (576 atoms): 46 s on one H100.", "r²SCAN relaxation of carriers that the clean core traps, in the dipole's cell, with a search for lower electronic states, in our DFT code, 2 runs (576 atoms): 335 to 360 s each on 32 vCPUs (AMD EPYC).", "dielectric-dependent r²SCAN hybrid single point of the defect in the dipole's cell, with a search for lower electronic states, in our DFT code (577 atoms): 110 s on one H100.", "dielectric-dependent r²SCAN hybrid single point of the host alone in the dipole's cell, with a search for lower electronic states, in our DFT code (576 atoms): 57 s on one H200.", "r²SCAN relaxation of the host alone in the perfect supercell, with a search for lower electronic states, in our DFT code (576 atoms): 321 s on 32 vCPUs (AMD EPYC).", "r²SCAN relaxation of the defect in the perfect supercell, with a search for lower electronic states, in our DFT code, 6 runs (577 atoms): 48 to 166 s each on one H100.", "HSE06 single point of the defect in the perfect supercell, with a search for lower electronic states, in our DFT code, 6 runs (577 atoms): 71 to 604 s each on one H100.", "HSE06 single point of the host alone in the perfect supercell, with a search for lower electronic states, in our DFT code (576 atoms): 47 s on one H100.", "dielectric-dependent r²SCAN hybrid single point of the defect in the perfect supercell, with a search for lower electronic states, in our DFT code (577 atoms): 70 s on one H100.", "dielectric-dependent r²SCAN hybrid single point of the host alone in the perfect supercell, with a search for lower electronic states, in our DFT code (576 atoms): 56 s on one H200."]}